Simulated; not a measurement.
{"material": "amorphous SiO₂/largely crystalline HfO₂ with an oxide layer of 50% La and 50% Lu, at 3.6×10¹⁴ cations/cm²", "family": "thinner and thicker dipole layers between amorphous silica and largely crystalline hafnia", "design": {"dopant": "Lu", "codopant": "La", "share": 50, "cations": 4}, "added_cations_1e14_per_cm2": {"La": 1.81, "Lu": 1.81}, "method": "Learned potentials made this structure. NEP89 quenched the two films, and PET-MAD relaxed them, and then, with every mass set to 25 u, melted the middle of the stack at 5000 K, held it at 3200 K for 4.5 ps, cooled it to 1400 K in 9 ps and then to 100 K, and relaxed it. r²SCAN at 500 eV (PAW, Γ point, dipole correction) then relaxed it for up to 12 steps, towards 0.12 eV/Å. Atoms tagged 0 stayed where the potentials put them, and those tagged 2 moved as one body. The undoped stacks' and crystalline oxides' values were calculated beforehand in the DFT code, with the same PAW files. A threshold shift is the vacuum step of a blank, which is the same stack with a layer of HfO₂, less this stack's. The blank's layer has as many cations as this one. What HSE06 adds to the blank is taken from a blank with eight. No cell was tested for whether bonds still join the silica to the hafnia.", "check_against_measurements": "At this dose the method failed its check. With La, Al and Y, mean shifts from the blank were 0.165 V off, where predicting no shift gives 0.166, though the three came out in the measured order. From the stack with no layer, which wasn't the check's zero, they were 0.05 V off. The measured values were interpolated or scaled from other doses, and the other elements and quantities are unchecked at this one. Measured with La alone, in other stacks: −55 mV for each 10¹⁴/cm² (Suarez-Segovia et al., IEEE Electron Device Letters), and −0.35 V from a cap of unknown dose (Sato et al., VLSI Symposium 2008). No measured shift was compared for Lu.", "limits": "There is no silicon channel, gate metal or fixed charge, and the layer was put at the interface by hand. The potentials have no explicit long-range electrostatics. PET-MAD's energies favour large dipoles more than r²SCAN's do, so it probably exaggerates differences between layers. The slab's free faces can set its gap. The melt's height is fixed by an assumed volume for each oxide, which the added thickness mostly repeats.", "note": "This is one small glass. Its step scatters from glass to glass by 0.6 to 1.2 V, depending on the layer, so only the mean of many is a prediction. A state's shares are as the DFT code divides it among the atoms, and another division would give other shares.", "zero_of_the_shifts": "The blank only adds HfO₂ to HfO₂, which should shift nothing, yet its vacuum step lies 0.21 ± 0.05 V from that of the stack with no layer, for an unknown cause. So the zero of these shifts is unsure by about that much, and those from the blank were mostly more negative than the measured ones.", "threshold_shift_of_all_cells_V": {"mean": -0.319, "standard_error": 0.07, "cells": 128, "mean_from_the_stack_with_no_layer": -0.106}, "r2SCAN": {"vacuum_step_hafnia_less_silica_eV": -1.967, "slab_gap_eV": 4.272, "highest_filled_state_shares": {"O": 0.92, "Si": 0.02, "Hf": 0.01, "Lu": 0.05, "La": 0.0}, "lowest_empty_state_shares": {"O": 0.4, "Si": 0.0, "Hf": 0.6, "Lu": 0.0, "La": 0.0}, "threshold_shift_V": 0.624, "largest_force_left_eV_per_angstrom": 0.163, "dopants": {"La": {"effective_coordination_number": 4.39, "oxygen_bond_angstrom": 2.36, "share_of_its_oxygens_on_Si": 0.88, "share_of_its_oxygens_on_Hf": 0.38}, "Lu": {"effective_coordination_number": 5.17, "oxygen_bond_angstrom": 2.187, "share_of_its_oxygens_on_Si": 0.8, "share_of_its_oxygens_on_Hf": 0.4}}, "Si_O_Si_bridges": 40, "oxygens_on_one_Si": 16, "O_O_bonds": 0}, "structure_from_the_learned_potentials": {"cell_angstrom": [10.5, 10.5, 28.0], "elements": "O O O O O Si Si O Si Si Si O Si Si O O O Si O Si Si O O Si Si Si O O O O O Si O O O O O O O O Si O O O Si O O O O O O O O Si O O O Si Si O Si Si Si O Si O Si O O O O O Hf O O O Hf O Hf O O O O O O O Hf O O O Hf Hf O O O O Hf O O O O O O Hf Hf O Hf O Hf O O Hf O O Hf Hf O O Hf O Hf O Hf O Hf O Hf O O Hf O Hf O O Hf O O O O O O O Hf Hf O O Lu La O O O O La Lu", "tags": "1010110000001111001011010011000100110011101000010101110010110100101101102112222212121122122122212121111111122221112221122112111222121212212112111111111111", "positions_angstrom": [[0.226, 6.09, 11.218], [6.463, 9.793, 5.332], [8.822, 5.302, 12.899], [7.145, 3.904, 5.713], [4.792, 2.769, 11.242], [9.394, 0.675, 9.146], [5.062, 9.721, 6.17], [4.737, 3.018, 6.256], [2.286, 0.317, 6.25], [1.471, 7.931, 7.518], [6.609, 5.971, 8.605], [3.157, 4.156, 7.986], [0.293, 2.551, 13.836], [9.918, 4.814, 11.807], [1.264, 7.712, 9.152], [0.769, 1.121, 13.219], [5.326, 6.929, 8.23], [5.747, 4.28, 6.448], [1.537, 9.253, 18.403], [3.699, 2.698, 7.446], [1.513, 6.748, 10.448], [5.855, 0.167, 12.512], [3.79, 0.089, 5.614], [5.56, 1.055, 13.899], [8.681, 3.822, 6.281], [6.807, 9.943, 8.599], [9.918, 10.035, 10.142], [4.994, 8.241, 11.649], [4.597, 8.189, 6.06], [6.177, 4.528, 7.998], [0.676, 4.201, 8.625], [3.973, 1.915, 10.194], [8.748, 3.639, 7.9], [8.982, 10.395, 5.393], [0.286, 3.678, 12.625], [6.639, 6.217, 10.213], [1.889, 9.407, 6.961], [8.011, 6.479, 7.884], [9.92, 2.081, 9.767], [7.748, 0.728, 8.998], [2.175, 4.104, 9.27], [4.516, 2.015, 8.664], [9.656, 7.911, 13.398], [9.978, 0.842, 7.609], [9.97, 1.032, 5.993], [5.452, 10.163, 7.709], [8.366, 7.775, 5.57], [2.483, 2.704, 10.081], [2.732, 6.909, 7.266], [2.055, 7.74, 11.591], [0.962, 0.732, 5.385], [1.626, 6.226, 18.539], [7.869, 6.322, 14.885], [3.093, 5.181, 15.433], [9.45, 2.54, 5.634], [2.49, 1.681, 7.123], [5.153, 5.784, 12.387], [7.912, 9.303, 5.911], [5.286, 9.857, 11.227], [6.335, 9.429, 10.048], [9.066, 6.73, 6.625], [6.054, 6.864, 11.596], [4.341, 6.862, 6.921], [4.889, 5.607, 6.016], [8.45, 6.864, 13.489], [9.337, 5.275, 5.943], [9.751, 3.553, 9.158], [4.06, 0.287, 10.618], [0.046, 7.358, 6.955], [2.46, 5.45, 10.142], [9.16, 4.31, 10.468], [7.828, 9.237, 7.545], [9.582, 9.507, 21.128], [9.201, 4.357, 16.762], [2.647, 9.505, 13.6], [0.195, 0.757, 20.849], [6.914, 7.756, 22.219], [5.763, 2.507, 22.658], [4.323, 2.505, 21.139], [2.954, 9.498, 22.601], [9.064, 9.515, 18.952], [0.51, 6.007, 22.664], [9.76, 7.746, 17.096], [5.763, 6.01, 22.658], [5.823, 10.48, 15.097], [6.771, 2.629, 18.656], [6.915, 4.257, 22.224], [2.953, 6.001, 22.612], [4.061, 9.54, 19.021], [0.196, 4.255, 20.852], [9.58, 2.507, 21.131], [2.896, 7.808, 18.576], [2.917, 0.755, 20.653], [5.443, 4.255, 20.842], [2.954, 2.497, 22.617], [9.082, 0.841, 16.93], [9.581, 6.007, 21.127], [3.489, 0.262, 16.588], [0.511, 2.504, 22.668], [2.967, 4.552, 13.961], [6.589, 4.557, 16.697], [1.678, 5.973, 15.757], [1.036, 3.938, 17.697], [2.323, 0.556, 14.763], [0.195, 5.864, 17.2], [6.324, 2.553, 13.969], [10.457, 9.764, 17.243], [5.444, 7.753, 20.833], [4.326, 6.003, 21.138], [2.92, 7.743, 20.653], [8.202, 2.51, 22.596], [8.167, 7.634, 18.469], [9.383, 5.958, 18.93], [4.165, 5.966, 18.898], [1.663, 7.752, 22.238], [1.661, 4.252, 22.244], [8.171, 4.257, 20.639], [4.051, 7.896, 16.976], [5.461, 6.168, 17.165], [8.17, 0.761, 20.639], [6.911, 0.757, 22.222], [6.625, 7.905, 17.094], [2.807, 0.64, 18.479], [8.202, 9.507, 22.589], [2.788, 4.308, 18.543], [3.583, 2.473, 18.927], [7.897, 1.021, 18.599], [2.918, 4.244, 20.66], [0.512, 9.504, 22.665], [4.328, 9.503, 21.13], [1.02, 1.144, 17.767], [1.663, 0.753, 22.24], [0.797, 9.981, 15.528], [0.199, 7.757, 20.844], [7.84, 4.258, 18.456], [5.763, 9.507, 22.652], [8.203, 6.011, 22.591], [9.354, 2.636, 18.882], [8.173, 7.755, 20.637], [6.403, 10.397, 18.088], [4.442, 6.149, 15.25], [5.441, 0.757, 20.837], [10.332, 2.522, 16.813], [5.277, 9.582, 16.797], [7.291, 7.41, 12.465], [9.427, 2.737, 14.727], [4.663, 3.714, 13.016], [3.44, 7.413, 13.4], [3.647, 4.39, 16.751], [3.995, 1.575, 13.912], [1.297, 2.491, 15.196], [6.853, 6.035, 18.764], [0.356, 9.438, 12.191], [7.784, 4.19, 14.957]]}, "structure_after_r2SCAN": {"cell_angstrom": [10.5, 10.5, 28.0], "elements": "O O O O O Si Si O Si Si Si O Si Si O O O Si O Si Si O O Si Si Si O O O O O Si O O O O O O O O Si O O O Si O O O O O O O O Si O O O Si Si O Si Si Si O Si O Si O O O O O Hf O O O Hf O Hf O O O O O O O Hf O O O Hf Hf O O O O Hf O O O O O O Hf Hf O Hf O Hf O O Hf O O Hf Hf O O Hf O Hf O Hf O Hf O Hf O O Hf O Hf O O Hf O O O O O O O Hf Hf O O Lu La O O O O La Lu", "tags": "1010110000001111001011010011000100110011101000010101110010110100101101102112222212121122122122212121111111122221112221122112111222121212212112111111111111", "positions_angstrom": [[0.093, 6.321, 10.969], [6.463, 9.793, 5.332], [8.743, 5.568, 12.686], [7.145, 3.904, 5.713], [4.894, 2.944, 11.102], [9.345, 0.734, 9.112], [5.062, 9.721, 6.17], [4.737, 3.018, 6.256], [2.286, 0.317, 6.25], [1.471, 7.931, 7.518], [6.609, 5.971, 8.605], [3.157, 4.156, 7.986], [0.243, 2.841, 13.516], [9.823, 5.059, 11.591], [1.316, 7.844, 9.138], [0.797, 1.444, 12.9], [5.326, 6.929, 8.23], [5.747, 4.28, 6.448], [1.416, 9.679, 17.955], [3.699, 2.698, 7.446], [1.512, 6.848, 10.4], [5.948, 0.329, 12.484], [3.79, 0.089, 5.614], [5.608, 1.355, 13.759], [8.681, 3.822, 6.281], [6.807, 9.943, 8.599], [9.867, 10.062, 10.059], [5.01, 8.384, 11.651], [4.597, 8.189, 6.06], [6.177, 4.528, 7.998], [0.676, 4.201, 8.625], [4.008, 2.011, 10.189], [8.748, 3.639, 7.9], [8.982, 10.395, 5.393], [0.264, 3.973, 12.342], [6.637, 6.306, 10.213], [1.889, 9.407, 6.961], [8.011, 6.479, 7.884], [9.869, 2.124, 9.786], [7.709, 0.776, 8.947], [2.174, 4.142, 9.269], [4.516, 2.015, 8.664], [9.799, 8.114, 13.228], [9.978, 0.842, 7.609], [9.97, 1.032, 5.993], [5.452, 10.163, 7.709], [8.366, 7.775, 5.57], [2.505, 2.766, 10.115], [2.732, 6.909, 7.266], [2.056, 7.794, 11.57], [0.962, 0.732, 5.385], [1.394, 6.701, 17.891], [8.076, 6.624, 14.764], [2.677, 5.184, 15.009], [9.45, 2.54, 5.634], [2.49, 1.681, 7.123], [5.334, 5.992, 12.499], [7.912, 9.303, 5.911], [5.333, 9.989, 11.233], [6.37, 9.492, 10.072], [9.066, 6.73, 6.625], [6.123, 7.055, 11.576], [4.341, 6.862, 6.921], [4.889, 5.607, 6.016], [8.546, 7.152, 13.326], [9.337, 5.275, 5.943], [9.739, 3.583, 9.142], [4.096, 0.407, 10.66], [0.046, 7.358, 6.955], [2.42, 5.516, 10.116], [9.049, 4.438, 10.331], [7.828, 9.237, 7.545], [9.35, 9.912, 20.649], [8.919, 4.616, 16.386], [2.723, 9.85, 13.348], [-0.037, 1.162, 20.369], [6.682, 8.161, 21.74], [5.53, 2.912, 22.179], [4.091, 2.91, 20.659], [2.722, 9.903, 22.121], [9.075, 9.928, 18.56], [0.278, 6.412, 22.185], [9.498, 8.198, 16.662], [5.531, 6.415, 22.179], [5.89, 10.946, 15.075], [6.557, 2.868, 18.031], [6.682, 4.662, 21.745], [2.721, 6.406, 22.133], [3.954, 9.95, 18.52], [-0.036, 4.66, 20.372], [9.348, 2.912, 20.652], [2.69, 8.188, 18.079], [2.685, 1.16, 20.174], [5.211, 4.66, 20.363], [2.722, 2.902, 22.138], [8.925, 1.167, 16.476], [9.349, 6.412, 20.648], [3.416, 0.681, 16.234], [0.279, 2.909, 22.189], [2.766, 4.717, 13.479], [6.348, 4.92, 16.248], [1.277, 6.018, 15.249], [0.658, 4.364, 17.438], [2.307, 0.915, 14.443], [-0.178, 6.247, 16.717], [6.347, 2.841, 13.751], [10.321, 10.12, 16.796], [5.212, 8.158, 20.354], [4.093, 6.408, 20.658], [2.688, 8.148, 20.173], [7.969, 2.915, 22.117], [7.861, 8.176, 17.983], [9.118, 6.383, 18.453], [3.905, 6.323, 18.361], [1.43, 8.157, 21.758], [1.429, 4.657, 21.765], [7.938, 4.662, 20.16], [3.848, 8.335, 16.442], [5.279, 6.537, 16.721], [7.938, 1.166, 20.16], [6.679, 1.162, 21.742], [6.402, 8.194, 16.447], [2.627, 1.077, 18.038], [7.97, 9.912, 22.11], [2.496, 4.685, 18.06], [3.405, 2.892, 18.535], [7.735, 1.315, 18.127], [2.686, 4.649, 20.181], [0.28, 9.909, 22.186], [4.095, 9.908, 20.651], [0.851, 1.543, 17.358], [1.431, 1.158, 21.76], [0.757, 10.288, 15.122], [-0.034, 8.162, 20.364], [7.564, 4.606, 18.008], [5.531, 9.912, 22.172], [7.97, 6.416, 22.112], [9.099, 2.949, 18.47], [7.94, 8.159, 20.157], [6.603, 10.145, 17.965], [4.008, 6.198, 15.098], [5.209, 1.162, 20.357], [10.15, 2.881, 16.434], [5.152, 9.913, 16.613], [7.369, 7.728, 12.346], [9.337, 3.019, 14.345], [4.619, 3.952, 12.824], [3.415, 7.701, 13.371], [3.108, 4.249, 16.258], [4.037, 1.852, 13.682], [1.193, 2.833, 14.894], [6.624, 6.456, 18.305], [0.424, 9.673, 12.026], [7.693, 4.484, 14.559]]}, "run_times": ["melt and quench of 2 cells with the learned potential PET-MAD, 64 runs (154 atoms): 2,233 to 4,545 s each on 4 vCPUs (AMD EPYC, Intel Xeon).", "r²SCAN relaxation, 128 runs (154 atoms): 103 to 852 s each on 16 vCPUs (AMD EPYC, Intel Xeon).", "HSE06 single point, 4 runs (154 atoms): 422 to 694 s each on 16 vCPUs (AMD EPYC)."]}